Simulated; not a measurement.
{"formula": "Hf2ZrPd9", "space_group": "P4/mmm", "property": "optical response and colour of a metal", "method": {"name": "r²SCAN", "program": "dft", "known_error": "In our tests on 21 metals, its reflectance near 633 nm missed the measured one by 4 percentage points in the median, but by 19 to 28 in copper, TiN and AuAl₂, and in an earlier test by 38 in VN."}, "notes": ["The spectrum is that of independent particles, without local fields or spin–orbit coupling. The free electrons' damping isn't calculated, but taken as 0.1 eV. The transitions between bands are smeared by 0.1 eV, and their lifetimes, which would smooth peaks and dips, are left out.", "A reflectance is a flat surface's at normal incidence, and the colour is that of its mirror reflection in daylight. They and ε are means over polarisations. The film is free-standing and has that mean ε, and the sunlight is AM1.5G. The sphere is far smaller than the wavelength, and a value for a range is a mean over photon energy.", "The lowest plasmon is taken as the first energy at which ε₁ rises through zero with an ε₂ under 2, or under 5 if that zero is sharp. The strongest peak of energy loss can lie far higher. Over 8 eV ε₁ often grazes zero, so the plasmon can be many eV wide, and another zero could have counted. Its energy hasn't been tested against measurement."], "structure": {"cell": {"a": 3.986, "c": 11.963}, "sites": [["Hf", "2g", 0, 0, 0.3335], ["Zr", "1a", 0, 0, 0], ["Pd", "1c", 0.5, 0.5, 0], ["Pd", "2e", 0, 0.5, 0.5], ["Pd", "2h", 0.5, 0.5, 0.3339], ["Pd", "4i", 0, 0.5, 0.1678]], "relaxed_in": "r²SCAN", "starting_structure": "a calculated one from the Alexandria database"}, "values": {"unscreened_plasma_energy_of_free_electrons_eV": 2.34, "least_unscreened_plasma_energy_over_polarisations_eV": 1.94, "polarisation_of_plasmon_and_onset": "across c", "lowest_plasmon_eV": 9.68, "interband_onset_eV": null, "reflectance_percent": {"450 nm": 66, "550 nm": 62, "633 nm": 57, "650 nm": 56}, "permittivity_at_633_nm": {"ε1": 33, "ε2": 30}, "interband_ε2": {"0.5 eV": 2.3, "0.75 eV": 3.3, "1 eV": 9.2, "1.25 eV": 13, "1.5 eV": 16, "2 eV": 32, "3 eV": 24, "5 eV": 8.6}, "colour_CIELAB": {"L*": 82, "a*": -2, "b*": -4, "C*": 4}, "sunlight_absorbed_by_an_opaque_piece_percent": 45, "daylight_through_a_10_nm_film_percent": 9, "width_of_hyperbolic_range_eV": 0.0, "absorption_of_a_small_sphere_in_water_um2_per_um3": {"400 to 700 nm": 6.1, "700 to 1350 nm": 1.5}, "mean_interband_ε2_from_800_to_2500_nm": 9.0}, "ground_state": {"method": "r²SCAN", "program": "dft", "energy_above_hull_meV_per_atom": 20, "magnetic_order": "none"}, "notes_on_the_results": {"notes": ["The free electrons' plasma energy is 2.34 eV (2.5 across c and 1.9 along c). The plasmon is given for light polarised across c, where the crystal conducts best. That polarisation's ε₁ first rises through zero at 0.46 eV, but with an ε₂ of 8.2 that is too damped to count as a plasmon. The lowest zero that is sharp, or has little loss, is the plasmon at 9.68 eV.", "Up to 8 eV, the mean ε₂ of the transitions between bands has local peaks of 46 at 2.4 eV and 20 at 4.0 eV. For light polarised across c, the ε₂ of the transitions between bands is already over 1 at 0.3 eV, the lowest energy that is looked at, so no onset is given. A clear window, in which it stays under 1 just above the plasmon, is looked for only where the plasmon lies under 5 eV.", "The absorption of a small sphere of it in water has no strong, clear peak between 0.5 and 5 eV, but rises to 57 μm² per μm³ by 5 eV. The sphere's plasmon needs ε₁ near −3.5 and a small ε₂.", "From 3.50 eV to 3.59 eV, ε₁ is negative for one polarisation and positive for another. But to count as hyperbolic it has to be larger in size than ε₂ in both, and no such range is 0.05 eV wide. Within that stretch it comes nearest at 3.53 eV, where ε is −0.31 + 17i across c and 0.29 + 17i along c."]}, "run_times": {"this_property": ["r²SCAN single point with independent-particle optics (12 atoms, 324 k-points, 162-point k-mesh for the optics, 233 bands, k·p interpolation between the k-points): 5.5 min on 4 vCPUs (AMD EPYC)."]}}